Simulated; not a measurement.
{"series": "Competing phases: rutile TiO₂ with n times 1 Ca for Ti and 2 F for O, in the lowest arrangement found, stress-free", "what_changes": "the share", "about": "These values are gathered from the members' own records, and the series may have further members that aren't given here. A pair of members is compared in the methods that have both. The methods disagree on it if two put it in opposite orders, each by more than any stated margin, and it's otherwise too close to tell if one is within that margin. Signs are counted likewise. A percentage is null where the mean size is within the margin. Agreement between methods doesn't show that they're right.", "quantities": [{"quantity": "the anatase phase's energy over the rutile one's, in meV per formula unit", "methods_and_checks": [{"for": ["n = 0"], "about": "DFT in VASP at 0 K, in small ordered cells, from structures that the learned potential PET-MAD proposed. Each functional has its own relaxations, but for HSE06, which is on the r²SCAN+rVV10 structures. Of the checks against measurements that bear on such cells, r²SCAN+rVV10 passed none and missed 1, as the members' records say. Every method here puts undoped anatase, brookite and α-PbO₂-type TiO₂ below rutile, though all three are measured to lie above it."}, {"for": ["n = 1 in 16 formula units, Ti₁₅CaO₃₀F₂", "n = 1 in 8 formula units, Ti₇CaO₁₄F₂"], "about": "DFT in VASP at 0 K, in small ordered cells, from structures that the learned potential PET-MAD proposed. Each functional has its own relaxations, but for HSE06, which is on the r²SCAN+rVV10 structures. Of the checks against measurements that bear on such cells, r²SCAN+rVV10 passed none and missed 1, as the members' records say. A doped cell is one arrangement in one shape of cell, either of which can decide the sign of a change. Every method here puts undoped anatase, brookite and α-PbO₂-type TiO₂ below rutile, though all three are measured to lie above it."}], "members": [{"member": "n = 0", "r²SCAN+rVV10": -4.3, "PBEsol": -62.8, "LDA": -34.6, "HSE06": -91.3}, {"member": "n = 1 in 16 formula units, Ti₁₅CaO₃₀F₂", "r²SCAN+rVV10": -18.3, "PBEsol": -76.2, "LDA": -44.2, "HSE06": -114.7}, {"member": "n = 1 in 8 formula units, Ti₇CaO₁₄F₂", "note": "The anatase cell ends in another form in the LDA than in r²SCAN+rVV10 and PBEsol, so their values are for different structures, in which some distances differ by about 2.3 Å or more, even at one volume.", "r²SCAN+rVV10": -29.2, "PBEsol": -79.1, "LDA": -42.3, "HSE06": -136.1}], "agreement": {"margin": 1.5, "all methods": {"on_each_member's_sign": {"agree": 3, "disagree": 0}, "on_each_pair's_order": {"agree": 2, "disagree": 1}}, "PBEsol against r²SCAN+rVV10": {"on_each_member's_sign": {"agree": 3, "disagree": 0}, "on_each_pair's_order": {"agree": 3, "disagree": 0}, "mean_difference": -55.4, "mean_absolute_difference_as_percent_of_the_mean_size": 321.0, "mean_absolute_difference_in_changes_between_members_as_percent_of_their_mean_size": 34.5}, "LDA against r²SCAN+rVV10": {"on_each_member's_sign": {"agree": 3, "disagree": 0}, "on_each_pair's_order": {"agree": 2, "disagree": 1}, "mean_difference": -23.1, "mean_absolute_difference_as_percent_of_the_mean_size": 133.8, "mean_absolute_difference_in_changes_between_members_as_percent_of_their_mean_size": 69.1}, "HSE06 against r²SCAN+rVV10": {"on_each_member's_sign": {"agree": 3, "disagree": 0}, "on_each_pair's_order": {"agree": 3, "disagree": 0}, "mean_difference": -96.8, "mean_absolute_difference_as_percent_of_the_mean_size": 560.4, "mean_absolute_difference_in_changes_between_members_as_percent_of_their_mean_size": 79.9}}}, {"quantity": "the α-PbO₂-type phase's energy over the rutile one's, in meV per formula unit", "methods_and_checks": [{"for": ["n = 0"], "about": "DFT in VASP at 0 K, in small ordered cells, from structures that the learned potential PET-MAD proposed. Each functional has its own relaxations, but for HSE06, which is on the r²SCAN+rVV10 structures. Of the checks against measurements that bear on such cells, r²SCAN+rVV10 passed none and missed 1, as the members' records say. Every method here puts undoped anatase, brookite and α-PbO₂-type TiO₂ below rutile, though all three are measured to lie above it."}, {"for": ["n = 1 in 16 formula units, Ti₁₅CaO₃₀F₂", "n = 1 in 8 formula units, Ti₇CaO₁₄F₂"], "about": "DFT in VASP at 0 K, in small ordered cells, from structures that the learned potential PET-MAD proposed. Each functional has its own relaxations, but for HSE06, which is on the r²SCAN+rVV10 structures. Of the checks against measurements that bear on such cells, r²SCAN+rVV10 passed none and missed 1, as the members' records say. A doped cell is one arrangement in one shape of cell, either of which can decide the sign of a change. Every method here puts undoped anatase, brookite and α-PbO₂-type TiO₂ below rutile, though all three are measured to lie above it."}], "members": [{"member": "n = 0", "r²SCAN+rVV10": -26.6, "PBEsol": -22.4, "LDA": -28.5, "HSE06": -6.2}, {"member": "n = 1 in 16 formula units, Ti₁₅CaO₃₀F₂", "r²SCAN+rVV10": -35.0, "PBEsol": -26.4, "LDA": -37.1, "HSE06": -12.3}, {"member": "n = 1 in 8 formula units, Ti₇CaO₁₄F₂", "r²SCAN+rVV10": -33.0, "PBEsol": -23.8, "LDA": -26.9, "HSE06": -20.6}], "agreement": {"margin": 1.5, "all methods": {"on_each_member's_sign": {"agree": 3, "disagree": 0}, "on_each_pair's_order": {"agree": 1, "disagree": 2}}, "PBEsol against r²SCAN+rVV10": {"on_each_member's_sign": {"agree": 3, "disagree": 0}, "on_each_pair's_order": {"agree": 2, "disagree": 0, "too_close_to_tell": 1}, "mean_difference": 7.33, "mean_absolute_difference_as_percent_of_the_mean_size": 23.3, "mean_absolute_difference_in_changes_between_members_as_percent_of_their_mean_size": 59.5}, "LDA against r²SCAN+rVV10": {"on_each_member's_sign": {"agree": 3, "disagree": 0}, "on_each_pair's_order": {"agree": 2, "disagree": 1}, "mean_difference": 0.7, "mean_absolute_difference_as_percent_of_the_mean_size": 10.7, "mean_absolute_difference_in_changes_between_members_as_percent_of_their_mean_size": 97.6}, "HSE06 against r²SCAN+rVV10": {"on_each_member's_sign": {"agree": 3, "disagree": 0}, "on_each_pair's_order": {"agree": 2, "disagree": 1}, "mean_difference": 18.5, "mean_absolute_difference_as_percent_of_the_mean_size": 58.7, "mean_absolute_difference_in_changes_between_members_as_percent_of_their_mean_size": 122.6}}}]}